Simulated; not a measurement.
{"formula": "K3Tm3NpS8", "space_group": "R-3m", "property": "Bader charges", "method": {"name": "r²SCAN+rVV10, with Bader's analysis of the density", "program": "Our DFT code (and our DFT code for the ground state's spin–orbit coupling)", "known_error": "In our tests on ten compounds of lanthanides with 4f in the core, our DFT code's charge on the lanthanide was 0.03 to 0.08 e higher than VASP's, and no other element's differed by more."}, "notes": ["Sites are numbered by element in the order of the structure's list, and are given only where an element's atoms differ by 0.05 e or more.", "A Bader charge is not an oxidation state: in a salt it's usually smaller, and in an alloy it also counts how the atoms share the space.", "Our own script averages the atoms' charges, and gives any maximum of the density on a bond between two like atoms of a non-metal or metalloid to those atoms.", "The values leave out spin–orbit coupling.", "The remaining notes are on the crystal's structure and ground state.", "Tm is calculated as trivalent, with its 4f electrons held in the core, so their moment and levels are left out. Its PAW file is pslibrary's, regenerated with an added f projector that was set by agreement with VASP.", "Tm's empty 4f level may really lie below the conduction band, and narrow the gap.", "A partly filled 5f shell has several states in r²SCAN, and a calculation can end in one that is up to 0.1 eV per atom above the lowest, with another gap and another ranking of the magnetic orders.", "The ground state's moments on neptunium are the spins alone, without the orbital moments that spin–orbit coupling brings. The real moments on neptunium, and their order, may be quite different, or they may vanish.", "r²SCAN puts the filled 5f levels of neptunium too high and the empty ones too low, so the real gap may be much wider than r²SCAN's.", "With spin–orbit coupling a gap in r²SCAN+rVV10 is usually too narrow, so it needn't be nearer the real one than the gap without.", "r²SCAN+rVV10 can choose the wrong magnetic order, or give one to a crystal that really has none."], "structure": {"cell": {"a": 7.895, "c": 22.028}, "sites": [["K", "9d", 0.5, 0, 0.5], ["Tm", "9e", 0.5, 0, 0], ["Np", "3a", 0, 0, 0], ["S", "6c", 0, 0, 0.2668], ["S", "18h", 0.1666, 0.8334, 0.0661]], "relaxed_in": "r²SCAN+rVV10", "starting_structure": "a calculated one from the Alexandria database"}, "values": {"mean_charges_e": {"K": 0.82, "Tm": 1.98, "Np": 2.03, "S": -1.3}, "charges_of_unlike_sites_e": {"S1": -1.39, "S2": -1.27}, "mean_basin_volumes_Å3": {"K": 21.2, "Tm": 14.4, "Np": 18.9, "S": 32.9}}, "ground_state": {"method": "r²SCAN+rVV10", "program": "Our DFT code, and our DFT code for spin–orbit coupling", "energy_above_hull_meV_per_atom": 11, "magnetic_order_without_4f_moments": "antiferromagnetic"}, "notes_on_the_results": {"notes": ["The remaining notes are on the crystal's structure and ground state.", "The earlier builds can't add it with PAW files that hold 4f electrons in the core. The runs started from the ground state's moments, but not from its filling of the f orbitals, and may have ended in another. The two runs' gaps are 1.42 eV with the coupling and 1.60 eV without it, and the gap that is given adds that change to the ground state's own. The run with the coupling was started afresh, and also from the state without it. The starts ended within 0.1 meV per atom of each other, and the first is given."]}, "run_times": {"this_property": ["Our DFT code, r²SCAN+rVV10 single point with Bader charges (30 atoms, 64 k-points, spin-polarised): 78 s on 16 vCPUs (AMD EPYC)."]}}